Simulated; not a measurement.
{"property": "adsorption energy", "adsorbate": "RuCp2", "adsorbate_name": "bis(cyclopentadienyl)ruthenium", "adsorbate_formula": "C10H10Ru", "surface": "a free monolayer of MoS₂", "series": ["Adsorption of compounds of Ru on a free monolayer of MoS₂, changing the ligands", "Adsorption of the compounds MCp2 on a free monolayer of MoS₂, changing the central atom M", "Adsorption of RuCp2 on layered materials, changing the material"], "definition": "The energy of the slab with one adsorbate, less those of the relaxed clean slab and the free adsorbate, so that a negative one means binding. It has no zero-point, thermal or spin–orbit term.", "method": "Plane-wave PAW DFT, with a dipole correction and Gaussian smearing of 0.01 eV, extrapolated to none. r²SCAN+rVV10 relaxed the slabs at a cutoff of 570 eV with a shifted 2×2 mesh. rev-vdW-DF2, RPBE-D3, HSE06-D3 and ωB97M-V are self-consistent single points on those structures, at 510 eV (570 for ωB97M-V). D3 is the dftd3 library's, with zero damping for RPBE and Becke–Johnson damping for HSE06. The free adsorbate is in a box, at Γ, relaxed from a conformer that the learned potential OrbMol chose. The DFT code's cutoffs are the middle of a smooth edge, and its single points have its search for lower electronic states. The slab's runs have no spin, and that with the adsorbate was tested for a magnetic state.", "slab": "The sheet has the bulk crystal's lattice, and one atom is held so that it can't drift. Its cell has 32 S and 16 Mo, and one adsorbate on one side, which is 0.72 per nm².", "search": "The learned potential PET-MAD with D3 and another learned potential proposed poses from 240 starts and 60 further moves. DFT took a few steps in 14 trials, and went on to relax 4. The search was for the whole molecule, and didn't look for its reactions, whose products may lie much lower. A further search with PET-MAD, from 80 more starts, let the molecule's ligands slip on its metal, and DFT's trials include its best whole poses. Starts were put in contact, so a barrier may lie between the gas and a structure here.", "known_errors": "Against 9 measured energies of hydrocarbons, N₂ and CO on graphite or graphene, r²SCAN+rVV10 passed our check. It missed them by 0.01 eV on average (3% of their mean), and changes between like cases by 0.02 eV (7%). The other methods' errors in the energies were 6% in rev-vdW-DF2 and 6% in RPBE-D3. None of those adsorbates had Ru, so this case counts as unchecked. In 76 adsorptions of molecules on silicon and, less often, its oxide and nitride, mostly weak ones, the mean differences from our values corrected to CCSD(T) were 8% (0.05 eV) for r²SCAN+rVV10, 10% for rev-vdW-DF2, 12% for ωB97M-V, 15% for RPBE-D3 and 17% for HSE06-D3. In 70 random cases, two searches that were at least as thorough as this one differed by over 0.05 eV in five (by up to 1.2 eV, or about 50%), and in a sixth only one of them found a minimum with the molecule whole. So a lower structure is missed in a few per cent or more. In 25 cases, 1.3 to 2 times the area moved the energy by 0.02 eV on average (1%), and 0.19 at most. In 27 cases on nine crystalline faces, a slab half as thick again moved it by 0.01 eV on average (1%) and 0.08 at most, but on rutile TiO₂(110) the thickness moved it by up to 0.3 eV (12%).", "adsorption_energy_eV": {"r²SCAN+rVV10": -0.47, "rev-vdW-DF2": -0.44, "RPBE-D3": -0.46, "HSE06-D3": -0.63, "ωB97M-V": -0.57}, "agreement": "The 5 functionals agree on the sign. They span 0.19 eV, or 40% of r²SCAN+rVV10's value.", "in_r²SCAN+rVV10": {"geometry": {"about": "A bond here is a distance within 0.4 Å of the sum of two covalent radii, or 0.3 Å with H.", "binding": "No atom of it is within bonding distance of the surface, and it has no ordinary hydrogen bond.", "pair_that_comes_nearest_to_a_bond_ang": {"adsorbate C to surface S": 3.4}, "height_of_its_lowest_C_over_the_outermost_S_ang": 3.05, "largest_move_in_the_slab_but_for_H_ang": {"S": 0.01}, "shortest_distance_to_its_periodic_images_ang": 8.33}, "parts_of_the_energy_eV": {"straining_the_slab": 0.0, "straining_the_adsorbate": 0.0, "joining_the_two_in_those_shapes": -0.47}, "rVV10's_term_within_the_whole_eV": -0.36, "bader_charges_e": {"net_on_the_adsorbate's_atoms": 0.03}, "dipole_of_the_free_adsorbate_debye": 0.0, "shift_of_the_vacuum_level_on_adsorption_eV": -0.21, "structure": {"about": "In Å, from the slab's nearest atom, with z along the outward normal.", "cell_ang": [[12.693, 0.0, 0.0], [-6.346, 10.992, 0.0], [0.0, 0.0, 24.0]], "adsorbate": ["Ru 1.89 2.43 4.96", "C 3.08 1.72 6.64", "C 1.79 1.11 6.69", "C 0.81 2.15 6.83", "C 1.50 3.40 6.87", "C 2.90 3.14 6.75", "H 4.02 1.21 6.54", "H 1.59 0.05 6.63", "H -0.25 2.01 6.90", "H 1.05 4.37 6.98", "H 3.69 3.87 6.75", "C 1.54 1.35 3.10", "C 2.83 1.97 3.05", "C 2.66 3.38 3.16", "C 1.26 3.64 3.27", "C 0.57 2.39 3.23", "H 1.34 0.30 3.03", "H 3.78 1.45 2.95", "H 3.44 4.12 3.14", "H 0.80 4.62 3.35", "H -0.50 2.25 3.28"], "nearest_atoms_of_the_slab": ["S 0.00 0.00 0.00", "S 3.17 0.00 0.00", "S 4.75 2.75 0.00", "S 1.58 2.75 -0.01", "S 3.17 5.49 0.00", "S -1.58 2.75 0.00", "S 0.00 5.49 0.00", "S 6.34 0.00 0.00", "S 1.59 -2.75 0.00", "S 6.34 5.49 0.00"]}}, "orbital_levels_from_the_vacuum_eV": {"about": "A thin slab's edges differ from a thick crystal's, and may be those of either face. An empty level within 1.2 eV of the vacuum is left out.", "r²SCAN+rVV10": {"clean_slab_over_the_whole_zone": {"highest_filled": -6.16, "lowest_empty": -4.4}, "free_adsorbate": {"highest_filled": -4.82}, "clean_slab_on_the_mesh": {"highest_filled": -6.19, "lowest_empty": -4.34}, "with_the_adsorbate_on_the_mesh": {"highest_filled": -4.96, "lowest_empty": -4.13, "shares_of_those_on_the_adsorbate": [1.0, 0.0]}}, "HSE06": {"clean_slab_over_the_whole_zone": {"highest_filled": -6.38, "lowest_empty": -4.23}, "free_adsorbate": {"highest_filled": -5.63}, "clean_slab_on_the_mesh": {"highest_filled": -6.44, "lowest_empty": -4.16}, "with_the_adsorbate_on_the_mesh": {"highest_filled": -5.75, "lowest_empty": -4.01, "shares_of_those_on_the_adsorbate": [1.0, 0.0]}}}, "runs_below": "They are those on the slab with its adsorbate, and any that ran out of memory. The references' had like inputs, and are left out with their warnings. The first steps were stopped after six on purpose, which the DFT code can call a failure.", "run_times": ["relaxations with a learned potential, and not DFT, 2 runs (69 atoms): 1 to 23 s each on one shared H100.", "anneals by molecular dynamics, and relaxations with a learned potential, and not DFT (69 atoms): 28 s on one shared H100.", "search for poses with the learned potential PET-MAD-S 1.6.0 and D3, 2 runs (69 atoms): 457 to 712 s each on 16 vCPUs (AMD EPYC, Intel Xeon).", "r²SCAN+rVV10 first steps from several poses in the DFT code, 4 runs (69 atoms): 210 to 576 s each on 8 vCPUs (AMD EPYC).", "r²SCAN+rVV10 relaxation, 4 runs (69 atoms): 40 to 91 s each on 8 vCPUs (AMD EPYC).", "r²SCAN+rVV10 single point, 2 runs (69 atoms): 445 to 464 s each on 8 vCPUs (AMD EPYC).", "rev-vdW-DF2 and RPBE single points (69 atoms): 51 s on 8 vCPUs (AMD EPYC).", "HSE06 single point (69 atoms): 19 s on one H200.", "ωB97M-V single point (69 atoms): 45 s on one H100."]}